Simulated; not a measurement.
{"formula": "PtIrO4", "space_group": "I4_1md", "property": "a calculation that gave no result", "of": {"calculation": "a fit to the energies of spin orders", "settings": {"transition": "Néel"}}, "method": {"name": "a fit to the energies of spin orders, for the crystal as relaxed in r²SCAN", "program": "The DFT code for the ground state"}, "notes": ["The remaining notes are on the crystal's structure and ground state.", "r²SCAN can choose the wrong magnetic order, or give one to a crystal that really has none."], "caution": "The crystal's structure or ground state is in some doubt; see the notes after the results.", "structure": {"cell": {"a": 6.391, "c": 6.325}, "sites": [["Pt", "4a", 0, 0, 0], ["Ir", "4a", 0, 0, 0.4964], ["O", "8b", 0, 0.3052, 0.4996], ["O", "8b", 0, 0.3102, 0.9977]], "relaxed_in": "r²SCAN", "starting_structure": "a calculated one from the Alexandria database"}, "ground_state": {"method": "r²SCAN", "program": "dft", "energy_above_hull_meV_per_atom": 23, "magnetic_order": "antiferromagnetic"}, "notes_on_the_results": {"notes": ["Like atoms have unlike moments in this crystal, so its orders don't differ by their spins' directions alone.", "The remaining notes are on the crystal's structure and ground state.", "In r²SCAN, a gap as narrow as this crystal's is often half the real one, or less.", "The moments vanish in a run with spin–orbit coupling, so the magnetic order that is given may exist only without it."]}}